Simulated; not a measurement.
{"formula": "Ca2MgIrO6", "space_group": "C2/m", "property": "magnetic ground state among collinear orders", "method": {"name": "r²SCAN", "program": "dft", "known_error": "On insulators without a U in our tests, it told rightly whether a magnet has a net moment or is an antiferromagnet in 124 of 135, missed measured ordered moments by 0.4 μB on average, and gave an order to 9 of 22 that really have none. Its competing phases and elements may have used one too. Put on one zero, their energies agreed within 0.13 meV per atom in nine of ten, but about one magnetic run in fifty ended in another state."}, "notes": ["The moments are spins alone, and a site's is that within a sphere whose radius is about 0.4 of its atom's shortest bond. That holds only a third to three quarters of a 4d or 5d ion's spin.", "A label such as O1 counts that element's sites, in the structure's order.", "The values with spin–orbit coupling rest on a further run, with no atom moved and the spins started along c. All the others leave it out.", "The magnetic orders were compared without spin–orbit coupling, which is strong on Ir, and can change which is lowest."], "caution": "Some of these results are doubtful; see the notes after them.", "structure": {"cell": {"a": 9.408, "b": 5.45, "c": 5.49, "beta": 125.09}, "sites": [["Ca", "4i", 0.2491, 0, 0.7332], ["Mg", "2a", 0, 0, 0], ["Ir", "2d", 0, 0.5, 0.5], ["O", "4i", 0.2602, 0, 0.1656], ["O", "8j", 0.0523, 0.2546, 0.3112]], "relaxed_in": "r²SCAN", "starting_structure": "a calculated one from the Alexandria database"}, "values": {"magnetic_order": "antiferromagnetic", "kind_of_order_is_decided_in_this_method": true, "net_moment_μB_per_formula_unit": 0.0, "site_moments_μB": {"Ir": [1.13, -1.13], "O1": [0.18, -0.18], "O2": [0.15, -0.15]}, "with_spin_orbit": {"sizes_of_spin_moments_μB": {"Ir": 1.06, "O": 0.15}}, "without_it_on_the_same_k_points": {"sizes_of_spin_moments_μB": {"Ir": 1.13, "O": 0.16}}, "list_of_orders_from_another_structure_or_filling": [{"order": "the ground state's order (spins opposed in 2/3 of the Ir–Ir pairs at 5.42 Å)", "energy_meV_per_magnetic_atom": -65}, {"order": "spins opposed in all of the Ir–Ir pairs at 5.42 Å", "energy_meV_per_magnetic_atom": -58}, {"order": "spins opposed in 1/3 of the Ir–Ir pairs at 5.42 Å", "energy_meV_per_magnetic_atom": -47}, {"order": "parallel spins", "energy_meV_per_magnetic_atom": 0}]}, "ground_state": {"method": "r²SCAN", "program": "dft", "energy_above_hull_meV_per_atom": 20}, "notes_on_the_results": {"notes": ["By their coarse meshes of k-points, the list's energies can be several meV off.", "The runs in the list of orders had another structure, spin state or filling of the orbitals than the ground state, so their energies don't measure the coupling of its spins.", "The crystal's relaxation began in space group R-3 with 10 atoms in the primitive cell, and didn't keep that symmetry.", "The crystal lies 20 meV per atom above another structure of this formula, one from Alexandria in space group P2_1/c.", "Spins are opposed in 2/3 of the Ir–Ir pairs at 5.44 Å and in 2/3 at 5.48 Å. The spins form alternating (−1 1 1) layers, 3.9 Å apart.", "This is the lowest state found from five collinear starts. The list's distances and energies, per Ir, are from rougher runs with fewer k-points, on the structure to which parallel spins first relaxed. With the two compared states relaxed and with the full k-points, this state lies 68 meV per Ir below parallel spins. The list leaves out the state without moments, which lies at +434.", "Parallel spins gain 28 meV per Ir by a distortion that changes the crystal's symmetry, to which an opposed order led, and the comparison allows for that.", "Without a U, the gap in r²SCAN of a compound with moments on an open d shell can be several times too narrow."]}}